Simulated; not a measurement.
{"formula": "Ca11SnSb9", "space_group": "Iba2", "property": "relaxed structure and formation energy", "method": {"name": "r²SCAN+rVV10", "program": "dft"}, "notes": ["A learned potential took the relaxation's first steps, and DFT finished it. No distortion of lower symmetry was looked for, except any that an order of spins or orbitals brings, so the crystal may be unstable against one.", "The values with spin–orbit coupling rest on a further run, with no atom moved. All the others leave it out.", "The hull is built from a list of measured and predicted phases of these elements, in the same method. Most of those were relaxed by a learned potential and then loosely by DFT, which in a few left the potential's cell as it was.", "The states at the Fermi level are averaged over about 0.1 eV.", "A label such as Ca1 counts that element's sites, in the structure's order.", "The formation energy is relative to fcc Ca, grey Sn and rhombohedral Sb.", "Our list of phases has no other structure of this formula, so none was compared."], "values": {"formation_energy_eV_per_atom": -1.122, "energy_above_hull_meV_per_atom": 2, "cohesive_energy_eV_per_atom": 3.65, "band_gap_eV": 0.0, "states_at_fermi_level_per_eV_per_atom": 0.32, "unenhanced_sommerfeld_coefficient_mJ_per_K2_per_mol_of_atoms": 0.75, "density_g_per_cm3": 4.42, "volume_Å3_per_atom": 29.63, "magnetic_order": "none", "formation_energy_with_spin_orbit_eV_per_atom": -1.122, "band_gap_with_spin_orbit_eV": 0.0, "states_at_fermi_level_with_spin_orbit_per_eV_per_atom": 0.32, "dimensions_of_bonding": 3, "is_polar": true, "nearest_neighbours_Å": {"Sb–Sb": 2.84, "Sn–Sb": 2.91, "Ca–Sb": 3.03}, "neighbours": {"Ca1": "6 Sb (2 at 3.03, 2 at 3.44 and 2 at 3.69 Å, the nearest two 179° apart), 1 Sn at 3.45 Å and 2 Ca at 3.61 Å", "Ca2": "6 Sb at 3.07 to 3.32 Å and 4 Ca at 3.58 to 3.73 Å", "Ca3": "6 Sb at 3.07 to 3.42 Å, 4 Ca at 3.58 to 3.89 Å and 1 Sn at 3.62 Å", "Ca4": "7 Sb at 3.06 to 3.69 Å and 1 Sn at 3.48 Å", "Ca5": "7 Sb at 3.04 to 3.74 Å and 2 Ca at 3.71 and 3.73 Å", "Ca6": "7 Sb at 3.05 to 3.85 Å, 5 Ca at 3.81 to 4.04 Å and 1 Sn at 3.83 Å", "Sn": "4 Sb (2 at 2.91 and 2 at 3.06 Å) and 7 Ca at 3.45 to 3.83 Å", "Sb1": "8 Ca at 3.04 to 3.38 Å", "Sb2": "1 Sb at 2.84 Å and 8 Ca at 3.07 to 3.67 Å [1 more Sb at 3.64 Å]", "Sb3 and Sb4": "1 Sn at 2.91 to 3.06 Å, 8 Ca at 3.11 to 3.75 Å and 1 Sb at 3.56 to 3.64 Å", "Sb5": "8 Ca at 3.03 to 3.85 Å and 1 Sb at 3.56 Å"}, "lowest_mixture_of_other_formulas": [{"formula": "Ca5Sb4", "space_group": "Cmce", "share_of_atoms": 0.857, "formation_energy_eV_per_atom": -1.19, "structure_is_by_analogy": true}, {"formula": "CaSb", "space_group": "P-62m", "share_of_atoms": 0.095, "formation_energy_eV_per_atom": -1.09, "structure_is_by_analogy": true}, {"formula": "Sn", "share_of_atoms": 0.048}], "energy_above_that_mixture_meV_per_atom": 2}, "structure": {"cell": {"a": 11.898, "b": 12.504, "c": 16.731}, "sites": [["Ca", "4a", 0, 0, 0], ["Ca", "8c", 0.0727, 0.2779, 0.027], ["Ca", "8c", 0.0815, 0.271, 0.3432], ["Ca", "8c", 0.1665, 0.1766, 0.6848], ["Ca", "8c", 0.1827, 0.4468, 0.554], ["Ca", "8c", 0.185, 0.4433, 0.8144], ["Sn", "4a", 0, 0, 0.2937], ["Sb", "4b", 0, 0.5, 0.433], ["Sb", "8c", 0.0337, 0.3911, 0.1872], ["Sb", "8c", 0.1354, 0.1169, 0.1784], ["Sb", "8c", 0.1621, 0.1554, 0.8752], ["Sb", "8c", 0.175, 0.1755, 0.5017]], "relaxed_in": "r²SCAN+rVV10", "before_relaxation": {"source": "a guess, made by putting other elements into another crystal's structure, and relaxing or resizing it with learned potentials", "space_group": "Iba2", "cell": {"a": 11.914, "b": 12.637, "c": 16.794}, "sites": [["Ca", "4a", 0, 0, 0], ["Ca", "8c", 0.0712, 0.2785, 0.0199], ["Ca", "8c", 0.0842, 0.2728, 0.3353], ["Ca", "8c", 0.1646, 0.1779, 0.6776], ["Ca", "8c", 0.1814, 0.4499, 0.5484], ["Ca", "8c", 0.1815, 0.4465, 0.8046], ["Sn", "4a", 0, 0, 0.2854], ["Sb", "4b", 0, 0.5, 0.4257], ["Sb", "8c", 0.0349, 0.3917, 0.1801], ["Sb", "8c", 0.1357, 0.1158, 0.1717], ["Sb", "8c", 0.1554, 0.1485, 0.8687], ["Sb", "8c", 0.1763, 0.1784, 0.4941]]}}, "notes_on_the_results": {"notes": ["The relaxed crystal is itself among the listed phases, one built by analogy with a form of Ca₁₁InSb₉.", "No lower state came from starting with parallel or opposed spins.", "Its Fermi level lies about 0.1 eV above a gap of about 0.7 eV, with 2 electrons between them for every 42 atoms."], "on_the_method": {"known_error": "On compounds with a large volume per atom in our tests, it missed measured formation enthalpies by 0.06 eV per atom and volumes by 1.7% on average. Its competing phases and elements may have used any of our builds. Put on one zero, their energies agreed within 0.13 meV per atom in nine of ten, but about one magnetic run in fifty ended in another state."}}, "run_times": {"relaxation_and_ground_state": ["The learned potential PET-MAD, first guess at the structure, which DFT may not use (42 atoms): 12 s on 4 vCPUs (AMD EPYC).", "r²SCAN+rVV10 single point, 11 runs: from 13 s (42 atoms, 3×3×3 k-mesh, light settings) to 68 s (84 atoms, 16 k-points, spin-polarised, light settings) on 16 vCPUs (AMD EPYC), summing to 7.8 min.", "r²SCAN+rVV10 relaxation (42 atoms, 45 k-points, 7 steps): 1.7 min on 16 vCPUs (AMD EPYC).", "r²SCAN+rVV10 single point with band energies (42 atoms, 48 k-points, bands at 54 k-points): 2.1 min on 16 vCPUs (AMD EPYC).", "r²SCAN+rVV10 single point with density of states (42 atoms, 16 k-points, 128-point k-mesh for the density of states): 64 s on 16 vCPUs (Intel Xeon).", "r²SCAN+rVV10+SOC single point with density of states (42 atoms, 16 k-points, 128-point k-mesh for the density of states): 4.2 min on 16 vCPUs (AMD EPYC).", "Together these used 4.5 vCPU-hours."]}}